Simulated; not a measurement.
{"formula": "LaAg3Ga", "space_group": "Cmcm", "property": "Bader charges", "method": {"name": "r²SCAN, with Bader's analysis of the density", "program": "our DFT code", "known_error": "In our tests on over 100 crystals, our DFT code's and VASP's mean charges of an element differed by 0.01 e in the median, and by about 0.3 e at most, in perchlorates, where our DFT code's match a calculation with all the electrons."}, "notes": ["Sites are numbered by element in the order of the structure's list, and are given only where an element's atoms differ by 0.05 e or more.", "A Bader charge is not an oxidation state: in a salt it's usually smaller, and in an alloy it also counts how the atoms share the space.", "Our own script averages the atoms' charges, and gives any maximum of the density on a bond between two like atoms of a non-metal or metalloid to those atoms.", "Electrons between the atoms, as in an electride, count as an atom's unless the density has a maximum there."], "values": {"mean_charges_e": {"La": 1.56, "Ag": -0.44, "Ga": -0.24}, "charges_of_unlike_sites_e": {"Ag1": -0.58, "Ag2": -0.37}, "mean_basin_volumes_Å3": {"La": 23.8, "Ag": 21.8, "Ga": 19.5}}, "structure": {"cell": {"a": 5.995, "b": 11.79, "c": 6.158}, "sites": [["La", "4c", 0, 0.2517, 0.25], ["Ag", "4c", 0, 0.6494, 0.25], ["Ag", "8e", 0.2483, 0, 0], ["Ga", "4c", 0, 0.8685, 0.25]], "relaxed_in": "r²SCAN", "starting_structure": "a calculated one from the Alexandria database"}, "ground_state": {"method": "r²SCAN", "program": "our DFT code", "energy_above_hull_meV_per_atom": 81, "magnetic_order": "none"}, "run_times": {"this_property": ["Our DFT code, r²SCAN single point with Bader charges (10 atoms, 480 k-points): 87 s on 4 vCPUs (Intel Xeon)."]}}